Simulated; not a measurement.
{"formula": "Ca2TiO4", "space_group": "Pnma", "property": "point defect", "of": {"defect": "V on Ti's site"}, "method": {"name": "r²SCAN supercell at one k-point, searched from several starting structures in PBEsol, relaxed in VASP, given its energies by single points in our DFT code, corrected for its size, and set against HSE06's band edges", "program": "VASP 6.6.1 for the supercells' structures, with our DFT code for their energies, our DFT code for the band edges and the permittivity, and pydefect 0.10.1 for the correction", "known_error": "Twenty-nine levels of Ti to Cu, nearly all in tetrahedral semiconductors, were 0.2 eV from measured ones on average, but both in gaps of over 3.5 eV were 0.8 too high; formation energies were 0.5 eV off for Schottky and Frenkel pairs, nearly all in halides, and a like calculation of neutral oxygen vacancies was 0.8 eV off. All those tests but the oxygen vacancies' had VASP's energies for the supercells, and not our DFT code's. The cells weren't relaxed again in our DFT code, which would usually change the energies only slightly. A capture's relaxation and emission peak are more sensitive to that."}, "notes": ["Charges from +1 to −1 were calculated, in a supercell of 112 atoms whose images lie 12.7 Å apart. There, at one mean-value k-point, away from Γ, VASP relaxed 14 defect structures with PBEsol, and then, with r²SCAN, the best at each charge that the defect held. A relaxation stops, often at its first step in the second functional, once it is predicted to gain under 4 meV more in the first or 8 meV in the second, and that gain is counted. One that runs out of steps may have up to 50 meV left. The size correction (after Kumagai and Oba) uses a static permittivity of 8.2 to 8.6 by axis.", "Where V has a partly filled d or f shell, its levels are less sure, since r²SCAN misplaces such a shell.", "Only the nearest neighbours are listed, so longer bonds may be left out. In such a compound of Ti, HSE06's gap may be too wide as well as too narrow, and the levels' depths err with it. The edges' error also passes into the formation energies of charged states, and of those with a shallow or localised carrier.", "The remaining notes are on the crystal's structure and ground state.", "In a wide-gap oxide of Ti, V, Nb, Ta, Mo or W, the gap in r²SCAN is typically 0 to 15% below the measured edge of absorption, by our tests."], "caution": "Some of these results are doubtful; see the notes after them.", "structure": {"cell": {"a": 11.356, "b": 6.754, "c": 5.39}, "sites": [["Ca", "4a", 0, 0, 0], ["Ca", "4c", 0.2223, 0.25, 0.4929], ["Ti", "4c", 0.4038, 0.25, 0.9351], ["O", "4c", 0.0479, 0.25, 0.7152], ["O", "4c", 0.4071, 0.25, 0.2755], ["O", "8d", 0.1633, 0.5397, 0.2802]], "relaxed_in": "r²SCAN", "starting_structure": "a guess, made by putting other elements into another crystal's structure, and relaxing or resizing it with learned potentials"}, "values": {"host_band_gap_eV": 5.83, "stable_charges": [1, 0, -1], "transition_levels": [{"charges": "+1/0", "above_valence_band_eV": 3.85, "below_conduction_band_eV": 1.98}, {"charges": "0/-1", "above_valence_band_eV": 4.89, "below_conduction_band_eV": 0.94}], "formation_energy_with_fermi_level_at_valence_band_top_eV": {"+1": -3.79, "0": 0.06, "-1": 4.95}, "formation_energy_with_fermi_level_in_mid_gap_eV": -0.87, "growth_for_these_energies": {"favours_the_defect": "most", "chemical_potentials_from_elements_at_0_K_eV": {"V": -1.3, "Ti": -3.45}, "in_equilibrium_with": ["solid CaO from the Materials Project", "solid CaVO₃ from the Materials Project"]}, "unpaired_electrons": {"+1": 0, "0": 1, "-1": 2}, "capture_of_a_carrier": {"charge_before": 0, "captures": "hole", "zero_phonon_line_eV": 3.85, "relaxation_energy_eV": 1.12, "mean_phonon_energy_meV": 79, "huang_rhys_factor": 14.1, "classical_barrier_to_nonradiative_capture_eV": 1.67, "emission_peak_if_radiative_eV": 2.73, "emission_width_at_300_K_eV": 0.73}}, "ground_state": {"method": "r²SCAN", "program": "our DFT code", "energy_above_hull_meV_per_atom": 0, "magnetic_order": "none"}, "notes_on_the_results": {"notes": ["Aligned by the mean electrostatic potential, HSE06's valence-band top lies 0.69 eV below r²SCAN's, and its conduction-band bottom 0.40 eV above r²SCAN's, whose gap is 4.74 eV with the supercell's settings. Unless it is said below, a deep level stays put while those edges move, so its depth changes by that edge's shift.", "The formation energies and levels are from single points in our DFT code with r²SCAN, at the same k-point, on the structures that VASP relaxed: the perfect cell's and the defect's at charges of +1, 0 and −1. The elements' energies are our DFT code's too, as the chemical potentials are. The structures, the spins, the orbitals that decide which states count and the relaxation that follows a capture are VASP's. So are r²SCAN's own gap and band edges above, and the energy by which the perfect crystal traps a carrier, which therefore compares only roughly with the energies here.", "At a charge of +1, it has 4 O at 1.72 Å, where Ti had 4 O at 1.82 Å. At a charge of 0, with one unpaired electron and 93% of the atoms' spin on one V, it has 4 O at 1.78 to 1.82 Å, where Ti had 4 O at 1.82 Å. At a charge of −1, with two unpaired electrons and 95% of the atoms' spin on one V, it has 4 O at 1.88 to 1.94 Å, where Ti had 4 O at 1.82 Å.", "At a charge of 0 the defect can capture a hole from the valence-band top, which frees 3.85 eV. The atoms then move, by 1.5 amu^½ Å in mass-weighted distance, and give 1.12 eV to phonons, so the emission peaks at 2.73 eV. Of that relaxation, 0.31 eV is the correction for the cell's size, mostly for the ions' polarisation beyond it. The motion and its forces are only those within the cell. By the forces that set off that motion, the phonons' mean energy is 79 meV, and so the Huang–Rhys factor is 14. That makes the band 0.70 eV wide at half its height in the cold, and 0.73 eV at 300 K. The two states' parabolas cross 1.7 eV up, which is the classical barrier to capture without light. Any error in HSE06's gap passes into these energies. Stiff modes rule the phonons' mean energy, so the Huang–Rhys factor is a lower bound. This isn't the light of a transition within V's own d or f shells, which wasn't calculated. The hole is taken from its band's edge, though by this method it first traps itself in this crystal, by 0.49 eV, which would lower the zero-phonon line by as much. In our tests in GaN, this method's emission peaks were 0.15 to 0.9 eV too low.", "O₂ is taken as no richer than at 1000 K and 1 bar, and all else is at 0 K. With the Fermi level less than 3.79 eV above the valence-band top, or less than 0.88 eV below the conduction-band bottom, its energy is below zero, so it would form until it had pushed the Fermi level back."]}, "run_times": {"this_property": ["Our DFT code, r²SCAN single point (28 atoms, 24 k-points): 15 s on 4 vCPUs (AMD EPYC).", "Our DFT code, HSE06 single point (28 atoms, 18 k-points): 84 s on 16 vCPUs (AMD EPYC).", "Our DFT code, r²SCAN single point with band energies (28 atoms, 64 k-points, bands at 4 k-points): 12 s on 16 vCPUs (AMD EPYC).", "Our DFT code, r²SCAN DFPT Γ-point phonons, permittivity and Born charges with their ground state (28 atoms, 24 k-points, further k-points of its own for the field's response): 58 s on 16 vCPUs (AMD EPYC).", "pydefect, finite-size charge corrections, 15 runs: 2 to 3 s each on 4 vCPUs (AMD EPYC), summing to 40 s.", "Our DFT code, r²SCAN single point, 4 runs (112 atoms, 1 k-point): from 2.3 min (charged cell) to 5.8 min (spin-polarised) on 4 vCPUs (Intel Xeon), summing to 16 min.", "Its runs, timed or not, include those on the perfect crystal, and any on an element, but not those behind its hull of competing phases."]}}